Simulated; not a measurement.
{"formula": "MgNb2Pt9", "space_group": "P4/mmm", "property": "relaxed structure and formation energy", "method": {"name": "r²SCAN", "program": "our DFT code", "known_error": "On alloys and other crystals with few anions or none in our tests, it missed measured formation enthalpies by 0.05 eV per atom and volumes by 1.5% on average. Its competing phases and elements may have used any of our builds. Put on one zero, their energies agreed within 0.13 meV per atom in nine of ten, but about one magnetic run in fifty ended in another state."}, "notes": ["A learned potential took the relaxation's first steps, and DFT finished it. No distortion of lower symmetry was looked for, except any that an order of spins or orbitals brings, so the crystal may be unstable against one.", "The values with spin–orbit coupling rest on a further run, with no atom moved. All the others leave it out. In our tests on six compounds, our DFT code and VASP differed by 0.01 eV per atom on average in the coupling's effect on the formation energy.", "The hull is built from a list of measured and predicted phases of these elements, in the same method. Most of those were relaxed by a learned potential and then loosely by DFT, which in a few left the potential's cell as it was.", "In our tests the cohesive energies of 22 transition metals missed by 0.4 eV per atom on average, and a compound carries its elements' errors in proportion.", "The states at the Fermi level are averaged over about 0.1 eV.", "A label such as Pt1 counts that element's sites, in the structure's order.", "The formation energy is relative to hcp Mg, bcc Nb and fcc Pt.", "Our list of phases has no other structure of this formula, so none was compared."], "structure": {"cell": {"a": 3.965, "c": 11.861}, "sites": [["Mg", "1a", 0, 0, 0], ["Nb", "2g", 0, 0, 0.3259], ["Pt", "1c", 0.5, 0.5, 0], ["Pt", "2e", 0, 0.5, 0.5], ["Pt", "2h", 0.5, 0.5, 0.3356], ["Pt", "4i", 0, 0.5, 0.1707]], "relaxed_in": "r²SCAN", "before_relaxation": {"source": "a calculated one from the Alexandria database", "space_group": "P4/mmm", "cell": {"a": 4.001, "c": 11.921}, "sites": [["Mg", "1a", 0, 0, 0], ["Nb", "2g", 0, 0, 0.3263], ["Pt", "1c", 0.5, 0.5, 0], ["Pt", "2e", 0, 0.5, 0.5], ["Pt", "2h", 0.5, 0.5, 0.3355], ["Pt", "4i", 0, 0.5, 0.1706]]}}, "values": {"formation_energy_eV_per_atom": -0.708, "energy_above_hull_meV_per_atom": 22, "cohesive_energy_eV_per_atom": 6.18, "band_gap_eV": 0.0, "states_at_fermi_level_per_eV_per_atom": 0.2, "unenhanced_sommerfeld_coefficient_mJ_per_K2_per_mol_of_atoms": 0.46, "density_g_per_cm3": 17.5, "volume_Å3_per_atom": 15.54, "magnetic_order": "none", "formation_energy_with_spin_orbit_eV_per_atom": -0.686, "band_gap_with_spin_orbit_eV": 0.0, "states_at_fermi_level_with_spin_orbit_per_eV_per_atom": 0.2, "dimensions_of_bonding": 3, "is_polar": false, "nearest_neighbours_Å": {"Nb–Pt": 2.71, "Pt–Pt": 2.78, "Mg–Pt": 2.8}, "neighbours": {"Mg": "12 Pt (4 at 2.80 and 8 at 2.83 Å) [cuboctahedron]", "Nb": "12 Pt (4 at 2.71, 4 at 2.81 and 4 at 2.86 Å) [cuboctahedron]", "Pt1": "4 Mg at 2.80 Å and 8 Pt at 2.83 Å [cuboctahedron]", "Pt2": "8 Pt (4 at 2.78 and 4 at 2.80 Å) and 4 Nb at 2.86 Å [cuboctahedron]", "Pt3": "8 Pt (4 at 2.78 and 4 at 2.79 Å) and 4 Nb at 2.81 Å [cuboctahedron]", "Pt4": "2 Nb at 2.71 Å, 8 Pt (2 at 2.79, 4 at 2.80 and 2 at 2.83 Å) and 2 Mg at 2.83 Å [cuboctahedron]"}, "shortest_distances_of_other_pairs_Å": {"Mg–Nb": 3.87, "Mg–Mg": 3.97, "Nb–Nb": 3.97}, "lowest_mixture_of_other_formulas": [{"formula": "MgNbPt6", "space_group": "P4/mmm", "share_of_atoms": 0.667, "formation_energy_eV_per_atom": -0.734, "structure_is_from": "Alexandria"}, {"formula": "NbPt3", "space_group": "Pmmn", "share_of_atoms": 0.333, "formation_energy_eV_per_atom": -0.724, "structure_is_from": "the Materials Project"}], "energy_above_that_mixture_meV_per_atom": 22}, "notes_on_the_results": {"notes": ["No lower state came from starting with parallel or opposed spins.", "Its electrons could fill whole bands, but these overlap the next by at least 0.82 eV."]}, "run_times": {"relaxation_and_ground_state": ["The learned potential PET-MAD, first guess at the structure, which DFT may not use (12 atoms): 10 s on 4 vCPUs (Intel Xeon).", "Our DFT code, r²SCAN single point, 10 runs (12 atoms): from 9 s (196 k-points, light settings) to 27 s (243 k-points, spin-polarised, light settings) on 4 vCPUs (AMD EPYC), summing to 2.5 min.", "Our DFT code, r²SCAN single point, 4 runs (24 atoms, spin-polarised, light settings): from 14 s (98 k-points) to 26 s (128 k-points) on 16 vCPUs (AMD EPYC), summing to 73 s.", "Our DFT code, r²SCAN relaxation (12 atoms, 196 k-points, 5 steps): 8 s on 16 vCPUs (AMD EPYC).", "Our DFT code, r²SCAN single point with band energies (12 atoms, 256 k-points, bands at 126 k-points): 14 s on 16 vCPUs (AMD EPYC).", "Our DFT code, r²SCAN single point with density of states (12 atoms, 150 k-points, 1,200-point k-mesh for the density of states): 10 s on 16 vCPUs (AMD EPYC).", "Our DFT code, r²SCAN+SOC single point with density of states (12 atoms, 150 k-points, 1,200-point k-mesh for the density of states): 29 s on 16 vCPUs (Intel Xeon).", "Together these used 47 vCPU-minutes."]}}